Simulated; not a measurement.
{"formula": "K5Na(S2O6)2Cl2", "space_group": "P4/mnc", "property": "large polarons", "method": {"name": "r²SCAN, by Fröhlich's model and Feynman's solution of it, from the band masses, the Born charges and the vibrations at Γ", "program": "dft", "known_error": "In our tests on six simple semiconductors and halides, the electrons' coupling lay within 20% of the value that follows from measurements in five (listed by Devreese, arXiv:cond-mat/0004497) and was half of it in CuCl (whose measured phonon we took from memory), and holes, edges of d or f bands and compounds of Pb, Bi or Po weren't tested."}, "notes": ["Masses are in electron masses, at the polar phonons' energy from each band edge, and α is the Fröhlich coupling. The model leaves out short-range forces, which can trap a carrier whatever its α.", "Here k is in the reciprocal vectors of the cell that is given.", "The remaining notes are on the crystal's structure and ground state.", "The gap in r²SCAN is typically 20 to 30% too narrow, by our tests."], "caution": "Some of these results are doubtful; see the notes after them.", "values": {"electron_frohlich_coupling": null, "electron_polaron_binding_meV": null, "electron_polaron_mass_m_e": null, "hole_frohlich_coupling": null, "hole_polaron_binding_meV": null, "hole_polaron_mass_m_e": null, "mean_longitudinal_polar_phonon_meV": null}, "structure": {"cell": {"a": 8.511, "c": 11.563}, "sites": [["K", "2a", 0, 0, 0], ["K", "8g", 0.1843, 0.6843, 0.25], ["Na", "2b", 0, 0, 0.5], ["S", "8h", 0.1039, 0.4288, 0], ["Cl", "4e", 0, 0, 0.2644], ["O", "8h", 0.2299, 0.5451, 0], ["O", "16i", 0.0926, 0.3355, 0.1058]], "relaxed_in": "r²SCAN", "starting_structure": "a calculated one from the Materials Project"}, "ground_state": {"method": "r²SCAN", "program": "dft", "energy_above_hull_meV_per_atom": 18, "magnetic_order": "none"}, "notes_on_the_results": {"notes": ["A vibration at Γ is imaginary, at 44i cm⁻¹, so the crystal would distort. That vibration's kinetic energy is 90% O.", "ε∞ is 2.34. What follows is for the undistorted crystal, and leaves out any vibration that stays imaginary with the long wave's own field. By the others, 1/ε∞ − 1/ε₀, as a mean over directions, is 0.300. The longitudinal polar modes that screen most lie between 7 and 74 meV. One mean stands for them only roughly. Of all this, only ε∞ counts as a value.", "Electrons, at a point near k = (0.15, 0.11, 0): the conductivity mass is 1.8, and α uses ⟨√m⟩² = 2.4. Summed over the polar modes, α is 12.26, and with a mean phonon of 24 meV the length √(ħ/2mω) is 8.0 Å. The polaron is bound by 460 meV, and its mass is 2400. With the band's anisotropy, the coupling is taken to add to the polaron's mass as α = 16.81 would in a round band. By direction and band, the masses run from about 0.74 to 7.6 or more, so one mass stands for them only roughly. The polaron's binding and mass are unsure, since so strongly coupled a carrier may well trap itself and hop, which a large polaron's model doesn't describe. None of these numbers for the electrons counts as a value, since the crystal would distort.", "Holes, at Γ: the conductivity mass is 1.0, and α uses ⟨√m⟩² = 11, over 3 bands. Summed over the polar modes, α is 25.43, and with a mean phonon of 25 meV the length √(ħ/2mω) is 3.7 Å. The polaron is bound by 1800 meV, and its mass is 170. With the band's anisotropy, the coupling is taken to add to the polaron's mass as α = 10.79 would in a round band. The bands' mixing, which is left out, would make the polaron heavier. By direction and band, the masses run from about 3.2 to 80 or more, so one mass stands for them only roughly. The polaron's binding and mass are unsure, since so strongly coupled a carrier may well trap itself and hop, which a large polaron's model doesn't describe. None of these numbers for the holes counts as a value, since the crystal would distort, and since in some directions their band turns back short of the energy at which its mass is fitted, which can make the conductivity mass several times too light, and since in r²SCAN another valley at a point near k = (0.18, 0.01, 0.47), or a flat stretch of the band, lies within 0.05 eV of their edge, and the model leaves that out."]}, "run_times": {"this_property": ["r²SCAN DFPT Γ-point phonons, permittivity and Born charges with their ground state (48 atoms, 18 k-points, further k-points of its own for the field's response): 5.8 min on 16 vCPUs (Intel Xeon).", "r²SCAN single point with band energies, 4 runs (48 atoms, 18 k-points): from 25 s (bands at 8 k-points) to 1.7 min (bands at 197 k-points) on 16 vCPUs (Intel Xeon), summing to 4.0 min.", "r²SCAN single point with band energies (48 atoms, 18 k-points, bands at 1 k-point): 60 s on 4 vCPUs (Intel Xeon).", "Together these used 2.7 vCPU-hours."]}}